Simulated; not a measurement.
{"conductor": "ZrSi2 (C49)", "space_group": "Cmcm", "grain_boundary": "asymmetric 53° boundary (-3 -15 1)/(-1 -15 3)", "series": ["Asymmetric high-angle grain boundaries in ZrSi2 (C49)"], "method_of_the_energies": "Plane-wave PAW DFT in our DFT code, at 0 K, without vibrations or spin–orbit coupling. The periodic cell has 252 atoms, and two boundaries about 16 Å apart, which an inversion makes alike. r²SCAN relaxed its atoms (to 0.015 eV/Å, on a coarser mesh, and without the program's test for saddles) and its third vector. The energies are single points on a mesh of 14 k-points in the whole zone, in a single layer along the normal, with a Gaussian smearing of 0.15 eV extrapolated to none, and with the search for lower electronic states on. Those in PBEsol and RPBE are on r²SCAN's structures, scaled evenly to each method's own bulk volume. The plane waves fade out smoothly around 450 eV in r²SCAN, 450 eV in PBEsol and 450 eV in RPBE. The boundary's energy is the excess over the perfect crystal, strained as each grain is, on the same k-points in the plane, so that much of their error cancels.", "method_of_the_resistance": "Landauer transmission at zero bias between two semi-infinite perfect crystals, from plane-wave PAW DFT in our DFT code, in r²SCAN, PBEsol and LAK (the meta-GGA of Lebeda, Aschebrock and Kümmel), all on one structure. The junction's potential comes from a slab of 366 atoms, with about 15 Å or more of each crystal, k-points that span 38 Å or more, a Gaussian smearing of 0.1 eV and no search for lower electronic states. Each crystal's potential comes from a bulk run of its own. The plane waves fade out smoothly around 300 eV in r²SCAN, 300 eV in PBEsol and 570 eV in LAK. The conductance per area, G, is averaged over the electrons' energies at 300 K, with the atoms at rest, and is summed over 34 inequivalent k-points in r²SCAN, on a fixed mesh of 8×8. With G₁ and G₂ the perfect crystals' ballistic conductances, the specific resistance is 1/G − (1/G₁ + 1/G₂)/2, a formula that takes the arriving electrons' directions to be randomised. 1 fΩ m² is 10⁻¹⁵ Ω m². The junction is one boundary of the periodic cell, cut midway to the next on each side, and not relaxed again. The program's second, refined self-consistent run was left out.", "structure_found_by": "Learned potentials only proposed the structures. 4 independent searches, and one more from their best, made 8,881 trials on the learned PET-MAD-XS, many with annealing, that varied the grains' slide and the boundary's number of atoms, and exchanged unlike atoms, at the crystal's own composition. The learned PET-MAD ranked the best, and another learned potential annealed the lowest again. r²SCAN relaxed 23 candidates, and this is the lowest that ended soundly, as the relaxation's mesh ranked them. No larger repeat was tried, and the search kept the boundary to a layer about 10 Å thick.", "tests": "These tests began from our usual meshes, which have a single layer of k-points along the normal. We tested one randomly drawn high-angle boundary in each of nine conductors, in r²SCAN. Grains about 1.7 times as thick changed the energy by at most 3%. Outside MoSi2, they changed the resistance by 4% in Cu and by under 2% in the rest. In six, 18 Å of each crystal in place of 11, and a finer sum over k-points, each changed the resistance by under 1%. MoSi2's changed by 7% with a longer slab and by 2% with a finer sum. Searches twice as long, from other seeds, changed the energy by at most 1.9% for eight boundaries in elemental metals and eight in compounds, but two of their resistances by 5 and 9%. For one boundary each in CoAl, RhAl, IrAl, NiSi and NiSi2, 22 Å of each crystal in place of 15 changed the resistance by at most 0.4%, though a crystal's potential had strayed by up to 0.5 eV. On 15 ordered grain boundaries in 11 conductors, 25 Å of each crystal in the slab changed the resistance by at most 0.5%. As a second code, SIESTA with TBtrans repeated 21 of our smaller general boundaries and faults in PBEsol, on the same structures and by the same formula. Of those, 9 had guests, and all were drawn at random. Our DFT code's whole resistance differed from SIESTA's by a median 0.9%, and by at most 19%.", "lab_check": "We found no usable measurement of the resistance of a boundary or fault in such a compound. On elemental metals' clean boundaries this method missed its lab check, as in earlier studies, since real polycrystals resisted up to several times as much. These energies haven't been compared with measurements.", "geometry": {"chosen": "At random, from the boundaries with unlike planes on the two sides that fit a small periodic cell, are turned by over 15° and lie over 10° from a symmetric one. It stands for a general boundary, but isn't a draw from a real film's.", "lower grain": {"plane": "(-3 -15 1)", "along_x": "[-1 0 -3]"}, "upper grain": {"plane": "(-1 -15 3)", "along_x": "[-3 0 -1]"}, "disorientation_deg": 53, "that_smallest_equivalent_rotation's_axis_from_the_boundary's_normal_deg": 40, "largest_strain_of_either_grain_in_the_plane_percent": 0.24, "r²SCAN_lattice_constants_A": [3.688, 14.865, 3.666]}, "doubts": ["Some of these results are doubtful; see the notes after them."], "energy_J_m2": {"r²SCAN": 1.28, "PBEsol": 1.34, "RPBE": 1.17}, "resistance": {"r²SCAN": {"specific_resistance_fOhm_m2": 5.51, "conductance_per_fOhm_m2": 0.111, "perfect_crystal's_ballistic_conductance_per_fOhm_m2": {"lower grain": 0.279, "upper grain": 0.293}, "percent_of_channels_reflected": {"lower grain": 60.2, "upper grain": 62.1}, "percent_that_must_reflect_for_want_of_a_channel_at_the_same_wavevector_of_this_cell": {"lower grain": 15.0, "upper grain": 19.0}, "change_in_the_resistance_on_every_other_k_point_percent": -5.5}, "PBEsol": {"specific_resistance_fOhm_m2": 5.4, "conductance_per_fOhm_m2": 0.1141, "perfect_crystal's_ballistic_conductance_per_fOhm_m2": {"lower grain": 0.289, "upper grain": 0.306}, "percent_of_channels_reflected": {"lower grain": 60.6, "upper grain": 62.7}, "percent_that_must_reflect_for_want_of_a_channel_at_the_same_wavevector_of_this_cell": {"lower grain": 14.0, "upper grain": 19.0}, "change_in_the_resistance_on_every_other_k_point_percent": -8.6}, "LAK": {"specific_resistance_fOhm_m2": 5.52, "conductance_per_fOhm_m2": 0.1105, "perfect_crystal's_ballistic_conductance_per_fOhm_m2": {"lower grain": 0.276, "upper grain": 0.29}, "percent_of_channels_reflected": {"lower grain": 60.0, "upper grain": 61.8}, "percent_that_must_reflect_for_want_of_a_channel_at_the_same_wavevector_of_this_cell": {"lower grain": 15.0, "upper grain": 19.0}, "change_in_the_resistance_on_every_other_k_point_percent": -3.5}}, "its_range_across_methods_as_percent_of_their_mean": 2.1, "resistivity_that_one_such_boundary_across_a_line_every_10_nm_would_add_uOhm_cm": {"r²SCAN": 55.1, "PBEsol": 54.0, "LAK": 55.2}, "resistance_over_that_of_a_wall_that_scatters_every_electron_at_random": {"r²SCAN": 1.6, "PBEsol": 1.6, "LAK": 1.6}, "copper_by_the_same_methods": {"of": "the mean of six asymmetric high-angle grain boundaries", "specific_resistance_fOhm_m2": {"r²SCAN": 0.185, "PBEsol": 0.184, "LAK": 0.19}, "this_one's_over_that": {"r²SCAN": 30, "PBEsol": 29, "LAK": 29}}, "another_form_of_this_boundary": {"about": "In r²SCAN, the highest form on which one of the searches ended, as the relaxation's mesh ranked them.", "energy_J_m2": 1.35, "specific_resistance_fOhm_m2": 6.38}, "the_boundary": {"about": "In r²SCAN, against the perfect crystal with as many atoms. An atom is disturbed if its dozen or so nearest neighbours lie, as a root mean square, over 0.24 Å from their places on either side, where one of the wrong element counts as missing.", "repeat's_area_A2": 133.2, "excess_volume_A3_per_A2": 0.26, "disturbed_atoms_per_nm2": 37.5, "thickness_of_their_layer_A": 7.9, "change_in_pairs_within_3.22_A_per_nm2": {"Si–Si": 6.0, "Si–Zr": -14.3, "Zr–Zr": 0.8}, "shortest_distances_A": {"Si–Si": {"here": 2.31, "in_the_bulk": 2.39}, "Si–Zr": {"here": 2.6, "in_the_bulk": 2.72}, "Zr–Zr": {"here": 3.02, "in_the_bulk": 3.64}}, "roomiest_hole's_distance_to_its_atoms_A": {"here": 2.37, "in_the_bulk": 2.04}}, "structure": {"repeat_in_the_plane_A": [[11.6283, 0.0, 0.0], [-2.9378, 11.4588, 0.0]], "lower_crystal": {"fills_the_heights_below_A": -0.129, "vectors_A": [[-11.6283, 0.0, 0.0], [2.9378, -11.4588, 0.0], [-3.4845, -0.887, 0.7546]], "atoms_A": [["Zr", 3.18, 7.559, 1.254], ["Zr", 1.439, -0.463, -7.292], ["Si", 1.439, 2.829, -3.415], ["Si", 3.181, 4.267, -2.622], ["Si", 3.182, 1.368, -6.035], ["Si", 1.438, 5.728, -0.002]]}, "atoms_between_A": [["Si", 1.431, 5.729, -0.029], ["Si", 7.259, 5.73, 0.029], ["Zr", 10.185, 2.133, 0.267], ["Si", 4.334, 9.856, 0.331], ["Si", 0.873, 0.718, 0.402], ["Zr", 6.655, 8.436, 0.475], ["Si", 9.567, 4.84, 0.775], ["Si", 3.776, 4.848, 0.79], ["Zr", 6.687, 1.239, 1.02], ["Si", 0.842, 8.964, 1.086], ["Si", 6.081, 11.294, 1.138], ["Zr", 3.178, 7.556, 1.228], ["Si", 0.295, 3.955, 1.539], ["Si", 6.096, 3.951, 1.562], ["Zr", 3.2, 0.358, 1.774], ["Si", 8.977, 8.05, 1.844], ["Si", 2.588, 10.392, 1.873], ["Zr", -0.312, 6.667, 1.988], ["Si", 8.433, 3.084, 2.296], ["Si", 2.625, 3.073, 2.305], ["Zr", 8.414, 10.928, 2.501], ["Si", 5.506, 7.165, 2.59], ["Si", -0.905, 9.51, 2.629], ["Zr", 7.819, 5.772, 2.823], ["Si", 10.785, 2.196, 3.038], ["Si", 4.95, 2.2, 3.066], ["Zr", 4.936, 10.024, 3.218], ["Si", 2.005, 6.261, 3.323], ["Si", 7.246, 8.627, 3.385], ["Zr", 4.364, 4.897, 3.595], ["Si", 7.315, 1.305, 3.778], ["Si", 1.457, 1.304, 3.824], ["Zr", 1.42, 9.15, 3.976], ["Si", 3.74, 7.708, 4.112], ["Si", 10.171, 5.397, 4.123], ["Zr", 0.902, 3.987, 4.356], ["Si", 3.766, 0.432, 4.546], ["Si", 9.647, 0.412, 4.548], ["Zr", -2.08, 8.229, 4.714], ["Si", 0.245, 6.857, 4.866], ["Zr", 9.028, 3.14, 5.033], ["Si", 3.127, 10.977, 5.077], ["Si", -2.601, 10.992, 5.279], ["Si", 6.557, 4.647, 5.331], ["Zr", 6.058, 7.412, 5.457], ["Si", 8.468, 5.9, 5.773], ["Si", 3.316, 3.708, 5.798], ["Zr", 5.639, 2.136, 5.859], ["Si", 5.642, 10.089, 5.918], ["Si", -0.333, 10.14, 5.961], ["Zr", 2.459, 6.53, 6.187], ["Si", -0.355, 2.887, 6.61], ["Zr", 2.034, 1.357, 6.617], ["Si", 1.982, 9.272, 6.797], ["Si", 7.846, 9.209, 6.804], ["Zr", -0.752, 5.634, 7.017], ["Si", 8.115, 1.891, 7.17], ["Si", 4.006, 11.291, 7.252], ["Si", 1.652, 4.143, 7.381], ["Zr", 10.394, 0.384, 7.416], ["Si", -1.52, 8.348, 7.424], ["Si", 4.328, 8.239, 7.479], ["Zr", 4.706, 5.174, 7.683], ["Si", 6.667, 7.263, 8.045], ["Si", 0.713, 7.654, 8.111], ["Si", 4.815, 0.711, 8.27], ["Zr", 7.859, 4.369, 8.348], ["Si", 5.604, 2.886, 8.598], ["Zr", -0.04, 10.322, 8.675], ["Si", 8.84, 6.944, 8.941], ["Si", 2.927, 6.971, 9.004], ["Zr", -0.112, 3.275, 9.296], ["Si", 9.086, 2.104, 9.314], ["Si", 5.555, 11.223, 9.331], ["Zr", 3.273, 9.828, 9.438], ["Si", 1.065, 0.872, 9.453], ["Si", 0.326, 5.978, 9.811], ["Si", -2.528, 10.157, 9.878], ["Si", 6.141, 5.962, 9.9], ["Zr", 3.254, 2.504, 9.962], ["Zr", 6.797, 8.857, 10.22], ["Si", 9.704, 5.172, 10.406], ["Si", 3.885, 5.187, 10.434], ["Si", 4.462, 0.198, 10.728], ["Zr", 6.783, 1.622, 10.752], ["Si", 1.004, 9.327, 10.859], ["Zr", -1.317, 7.927, 11.024], ["Si", 7.4, 4.314, 11.203], ["Si", 1.573, 4.304, 11.212], ["Zr", 10.336, 0.739, 11.383], ["Si", 4.476, 8.484, 11.542], ["Si", 5.069, 10.805, 11.613], ["Zr", 2.169, 7.035, 11.724], ["Si", 5.034, 3.431, 11.949], ["Si", -0.746, 3.42, 11.983], ["Zr", -0.778, 11.295, 12.129], ["Si", 8.547, 9.875, 12.258], ["Si", 7.972, 7.565, 12.3], ["Zr", 5.639, 6.179, 12.511], ["Si", 2.732, 2.548, 12.69], ["Si", 8.572, 2.536, 12.708], ["Zr", 2.725, 10.423, 12.953], ["Si", -0.165, 6.691, 13.091], ["Si", 0.397, 9.033, 13.137], ["Zr", 9.131, 5.275, 13.222], ["Si", 0.424, 1.657, 13.425], ["Si", 6.23, 1.685, 13.458], ["Zr", 6.235, 9.528, 13.708], ["Si", 3.313, 5.819, 13.831], ["Si", 3.897, 8.14, 13.857], ["Zr", 0.994, 4.395, 13.982], ["Si", 9.743, 0.791, 14.187], ["Si", 3.901, 0.782, 14.189], ["Zr", -1.927, 8.658, 14.469], ["Si", 6.816, 4.91, 14.573], ["Si", 7.392, 7.238, 14.611], ["Zr", 4.485, 3.51, 14.718], ["Si", -1.341, 11.376, 14.934], ["Si", 4.473, 11.364, 14.963], ["Zr", 1.577, 7.773, 15.24], ["Si", 10.307, 4.042, 15.331], ["Si", -0.752, 6.373, 15.379], ["Zr", 7.989, 2.623, 15.465], ["Si", 2.154, 10.491, 15.718], ["Si", 7.963, 10.486, 15.721], ["Zr", 5.065, 6.887, 15.985], ["Si", 2.171, 3.151, 16.071], ["Si", 2.744, 5.48, 16.125]], "upper_crystal": {"fills_the_heights_above_A": 16.167, "vectors_A": [[-11.6283, 0.0, 0.0], [2.9378, -11.4588, 0.0], [3.4923, -0.8828, 0.7539]], "atoms_A": [["Zr", 2.744, 8.79, 19.989], ["Zr", 2.171, -0.159, 12.207], ["Si", 2.17, 3.155, 16.08], ["Si", 2.745, 5.477, 16.116], ["Si", 2.746, 2.56, 12.708], ["Si", 2.169, 6.071, 19.488]]}}, "notes_on_the_results": {"doubts": ["Fewer than two of the independent searches ended on a form that r²SCAN puts within 0.03 J/m² of this one, so a lower one may well exist."]}, "run_times": ["r²SCAN relaxation of the bulk, in our DFT code (6 atoms): 9 s on one H100.", "r²SCAN relaxation of the two strained crystals, in our DFT code (6 atoms): 40 s on one H100.", "search for the boundary's low forms, on the learned potentials PET-MAD-XS and PET-MAD, 5 runs: 5,849 to 5,882 s each on 32 vCPUs (AMD EPYC).", "anneals by molecular dynamics, and relaxations with a learned potential, and not DFT, 3 runs (246 to 258 atoms): 501 to 596 s each on one shared H100.", "r²SCAN relaxation of a form of the boundary, in our DFT code, 23 runs (246 to 264 atoms): 176 to 731 s each on 16 vCPUs (AMD EPYC, AMD EPYC 9755, Intel Xeon, Intel Xeon 6975P-C, Intel Xeon Platinum 8488C).", "r²SCAN single points of the grains' perfect crystals, in our DFT code, 2 runs (6 atoms): 29 to 123 s each on 16 vCPUs (AMD EPYC 9755, Intel Xeon).", "r²SCAN single point of the bicrystal, in our DFT code, 2 runs (246 to 252 atoms): 46 to 92 s each on one H100.", "PBEsol relaxation of the bulk, in our DFT code (6 atoms): 12 s on one H100.", "PBEsol single point of the bicrystal, in our DFT code (252 atoms): 33 s on one H100.", "PBEsol single points of the grains' perfect crystals, in our DFT code (6 atoms): 70 s on 16 vCPUs (AMD EPYC 9755).", "RPBE relaxation of the bulk, in our DFT code (6 atoms): 14 s on one H100.", "RPBE single point of the bicrystal, in our DFT code (252 atoms): 1,472 s on 32 vCPUs (Intel Xeon).", "RPBE single points of the grains' perfect crystals, in our DFT code (6 atoms): 78 s on 16 vCPUs (AMD EPYC 9755).", "r²SCAN transmission in our DFT code, 2 runs (363 to 366 atoms): 139 to 142 s each on one H100.", "PBEsol transmission in our DFT code (366 atoms): 132 s on one H100.", "LAK transmission in our DFT code (366 atoms): 447 s on one H100."]}